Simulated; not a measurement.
{"formula": "HoNi2P2", "space_group": "I4/mmm", "property": "electric field gradients and quadrupole couplings", "method": {"name": "r²SCAN", "program": "our DFT code", "known_error": "In our tests on 74 crystals, 83 quadrupole couplings of various elements lay typically 10% from the measured ones, and within 25% four times in five, though small ones can be far off."}, "notes": ["The gradients are for atoms at rest. Vzz is the tensor's principal value of largest size. A coupling is the size of eQVzz/h, for the isotope's tabulated quadrupole moment Q (Stone, IAEA, INDC(NDS)-0833, 2021).", "The gradient at Ni is less sure than the known error says. In our repeats of gradients over 0.3 × 10²¹ V/m² that passed our other checks, our DFT code's and VASP's sizes differed by over a quarter at 17 of 48 sites of Ni and 12 of 44 of Ir, against 4% of all others.", "In our tests on five metals of lanthanides with 4f in the core, each relaxed in both codes, our DFT code's and VASP's gradients at atoms other than the lanthanide and Pt differed by up to a quarter, and small ones and their asymmetries by more.", "Any hyperfine field from the 4f moments of Ho is left out.", "The remaining notes are on the crystal's structure and ground state.", "Ho is calculated as trivalent, with its 4f electrons held in the core, so their moment and levels are left out. Its PAW file is pslibrary's, regenerated with an added f projector that was set by agreement with VASP."], "caution": "Some of these results are doubtful; see the notes after them.", "structure": {"cell": {"a": 3.847, "c": 9.284}, "sites": [["Ho", "2a", 0, 0, 0], ["Ni", "4d", 0, 0.5, 0.25], ["P", "4e", 0, 0, 0.3764]], "relaxed_in": "r²SCAN", "starting_structure": "a measured one from the Crystallography Open Database"}, "values": {"sites": {"Ho": {"Vzz_1e21_V_per_m2": null}, "Ni": {"Vzz_1e21_V_per_m2": 1.21, "asymmetry": 0.0, "Vzz_axis": "along c", "isotope": "61Ni", "quadrupole_coupling_size_MHz": 4.72, "highest_NQR_line_MHz": 2.36}, "P": {"Vzz_1e21_V_per_m2": 6.19, "asymmetry": 0.0}}}, "ground_state": {"method": "r²SCAN", "program": "our DFT code", "energy_above_hull_meV_per_atom": 0, "magnetic_order_without_4f_moments": "none"}, "notes_on_the_results": {"notes": ["In 10²¹ V/m², Vzz comes out as −3.77 (asymmetry 0.00) at Ho. That isn't given as a value, since the 4f electrons are frozen as a round shell, which leaves out their own gradient.", "By Löwdin's projections, Ni's d orbitals hold 8.94 electrons, and dxy + dx²−y² − (dxz + dyz)/2 − dz² is +0.06, with z along the axis of Vzz. These counts move charge from anions to cations, so they compare only between sites with like neighbours, and to about 0.03 electron. A positive imbalance makes Vzz more positive, but uneven p orbitals, which aren't counted, often outweigh it.", "At P, a coarser mesh of k-points may change the gradient by up to a quarter, or by 0.04 × 10²¹ V/m² where it is small."]}, "run_times": {"this_property": ["Our DFT code, r²SCAN single point with electric field gradients, 2 runs (5 atoms): 12 s (3,087 k-points) and 31 s (5,400 k-points) on 4 vCPUs (AMD EPYC).", "Our DFT code, r²SCAN single point (5 atoms, 1,600 k-points): 12 s on 4 vCPUs (AMD EPYC).", "Together these used 3.7 vCPU-minutes."]}}